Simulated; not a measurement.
{"material": "monolayer ZrSe₃ on Al(100)", "family": "contacts to monolayer semiconductors", "design": {"channel": "ZrSe3", "contact": "Al", "face": "(100)"}, "system": "monolayer ZrSe₃ on Al(100)", "channel": "ZrSe₃", "contact": "Al", "contact_structure": "fcc", "contact_face": "(100)", "method": "One unstrained sheet on a slab of the contact, relaxed in r²SCAN+rVV10 by our DFT code, with 0.1 eV of Gaussian smearing, from a structure that the learned potential PET-MAD had chosen and relaxed. The free sheet's HSE06 band edges, with spin–orbit shifts from r²SCAN in VASP, are placed by the electrostatic potential at the sheet's innermost atoms. The values are the cells' weighted mean.", "check_against_measurements": {"summary": "Against published spectra of 18 monolayers on clean conductors (such as those of Bruix et al.), hole barriers were 0.20 eV off (root mean square, and 0.64 at worst), and the change from one channel to another 0.13 eV off, while three monolayer transistors' electron barriers (Xing et al. and Liu et al.) were 0.16 to 0.63 eV under the calculated ones. The change from one contact to another is much less sure: in those spectra it was 0.23 eV off, no better than predicting no change (0.20), and in devices, mostly of thicker flakes that were calculated as one sheet, it was 0.34 eV off against 0.42, a gain that rests on one laboratory's series, with only 5 of 14 large calculated changes measured at half their size or more. One more measured contact gave no result, as its relaxation didn't settle. A later comparison, with one spectrum each of MoSSe, WSSe, PtTe₂, phosphorene, arsenene and PbI₂ (such as that of Sakano et al.), was worse: their hole barriers were 0.38 eV off (0.73 for phosphorene), and a change of channel 0.41 eV, against 0.73 for predicting none. Beyond those, only the dichalcogenides of Mo and W, PtSe₂, InSe and GaSe were compared. The other properties, the metallic compounds and most of the other contacts weren't.", "properties": {"electron barrier": {"bar": "missed, with an error of 0.23 eV in a change of contact in spectra, against 0.20 for predicting no change, though it met the bar in devices and, over all the spectra, for a change of channel", "least_change_taken_as_resolved": "0.45 eV"}, "hole barrier": {"bar": "missed, with an error of 0.23 eV in a change of contact in spectra, against 0.20 for predicting no change, though it met the bar in devices and, over all the spectra, for a change of channel", "least_change_taken_as_resolved": "0.45 eV"}}, "failed": {"a barrier's change between two contacts, against spectra": "an error in a change of 0.23 eV, against a bar of 0.40 and 0.20 for predicting no change, though it beat that against devices"}}, "limits": "This is an ideal, clean and static contact to an undoped sheet, unlike a metal that is evaporated straight onto one. The free sheet's edges are moved rigidly, which leaves out the contact's screening of the gap and the mixing of their states. Barriers read from transistors can be far lower. Only pure Fe, Co and Ni have spin, and no charge density wave is looked for, though a contact's free top layer can relax into one. The sheet can shift one thin slab's work function by up to about 0.3 eV.", "caution": "Some of these results are doubtful; see the notes after them.", "definitions": "The electron barrier is the sheet's conduction edge less the Fermi level, and the hole barrier the Fermi level less its valence edge. The spacing is between the two facing planes of atoms. The work of separation parts the two without letting either relax.", "free_sheet": {"structure": "ZrSe₃ type", "lattice_A": [3.761, 5.448], "ionisation_energy_eV": 5.752, "electron_affinity_eV": 4.528}, "values": {"electron_barrier_eV": 0.175, "hole_barrier_eV": 1.049, "work_function_of_slab_underside_eV": 4.35, "vacuum_level_change_on_adding_sheet_eV": 0.531, "rigid_work_of_separation_J_per_m2": 1.045, "spacing_between_outer_planes_A": 2.589}, "cells": [{"contact_thickness": "5 planes", "contact_strains": [0.0001, -0.0341], "area_A2": 61.47, "weight": 0.5, "values": {"electron_barrier_eV": 0.169, "hole_barrier_eV": 1.055, "work_function_of_slab_underside_eV": 4.382, "vacuum_level_change_on_adding_sheet_eV": 0.491, "rigid_work_of_separation_J_per_m2": 1.024, "spacing_between_outer_planes_A": 2.583}, "largest_force_eV_per_A": 0.008, "structure_from_learned_potential": {"cell_A": [[0.0, 5.448, 0.0], [-11.283, 0.0, 0.0], [0.0, 0.0, 30.995]], "symbols": ["Zr", "Zr", "Se", "Se", "Se", "Se", "Se", "Se", "Zr", "Zr", "Se", "Se", "Se", "Se", "Se", "Se", "Zr", "Zr", "Se", "Se", "Se", "Se", "Se", "Se", "Al", "Al", "Al", "Al", "Al", "Al", "Al", "Al", "Al", "Al", "Al", "Al", "Al", "Al", "Al", "Al", "Al", "Al", "Al", "Al", "Al", "Al", "Al", "Al", "Al", "Al", "Al", "Al", "Al", "Al", "Al", "Al", "Al", "Al", "Al", "Al", "Al", "Al", "Al", "Al"], "positions_A": [[-11.907, 4.076, 22.365], [-10.024, 6.813, 19.389], [-11.871, 5.455, 17.786], [-10.026, 5.248, 23.996], [-11.87, 8.176, 17.789], [-10.026, 8.335, 23.977], [-11.926, 6.806, 21.325], [-10.021, 9.534, 20.4], [-8.137, 4.076, 22.374], [-6.252, 6.814, 19.35], [-8.159, 5.451, 17.808], [-6.251, 5.249, 23.992], [-8.16, 8.174, 17.81], [-6.251, 8.335, 23.973], [-8.124, 6.805, 21.335], [-6.258, 9.535, 20.368], [-4.379, 4.077, 22.351], [-2.506, 6.816, 19.33], [-4.39, 5.458, 17.722], [-2.506, 5.249, 23.988], [-4.392, 8.174, 17.724], [-2.507, 8.335, 23.969], [-4.372, 6.807, 21.306], [-2.502, 9.536, 20.352], [-8.457, 2.725, 15.215], [-5.641, 2.732, 15.217], [-2.822, 2.73, 15.214], [-0.004, 2.726, 15.214], [-8.456, 0.006, 15.215], [-5.64, 0.007, 15.216], [-2.821, 0.003, 15.215], [-0.002, 0.006, 15.213], [-9.873, 4.086, 13.19], [-7.052, 4.086, 13.19], [-4.231, 4.086, 13.19], [-1.41, 4.086, 13.19], [-9.873, 1.362, 13.19], [-7.052, 1.362, 13.19], [-4.231, 1.362, 13.19], [-1.41, 1.362, 13.19], [0.0, 0.0, 11.131], [-8.462, 0.0, 11.131], [-5.642, 0.0, 11.131], [-2.821, 0.0, 11.131], [0.0, 2.724, 11.131], [-8.462, 2.724, 11.131], [-5.642, 2.724, 11.131], [-2.821, 2.724, 11.131], [-1.41, 1.362, 9.059], [-9.873, 1.362, 9.059], [-7.052, 1.362, 9.059], [-4.231, 1.362, 9.059], [-1.41, 4.086, 9.059], [-9.873, 4.086, 9.059], [-7.052, 4.086, 9.059], [-4.231, 4.086, 9.059], [-2.821, 2.724, 7.0], [0.0, 2.724, 7.0], [-8.462, 2.724, 7.0], [-5.642, 2.724, 7.0], [-2.821, 0.0, 7.0], [0.0, 0.0, 7.0], [-8.462, 0.0, 7.0], [-5.642, 0.0, 7.0]]}, "structure_after_dft": {"cell_A": [[0.0, 5.448, 0.0], [-11.283, 0.0, 0.0], [0.0, 0.0, 30.995]], "symbols": ["Zr", "Zr", "Se", "Se", "Se", "Se", "Se", "Se", "Zr", "Zr", "Se", "Se", "Se", "Se", "Se", "Se", "Zr", "Zr", "Se", "Se", "Se", "Se", "Se", "Se", "Al", "Al", "Al", "Al", "Al", "Al", "Al", "Al", "Al", "Al", "Al", "Al", "Al", "Al", "Al", "Al", "Al", "Al", "Al", "Al", "Al", "Al", "Al", "Al", "Al", "Al", "Al", "Al", "Al", "Al", "Al", "Al", "Al", "Al", "Al", "Al", "Al", "Al", "Al", "Al"], "positions_A": [[-11.916, 4.079, 22.314], [-10.03, 6.807, 19.358], [-11.868, 5.448, 17.788], [-10.035, 5.256, 23.945], [-11.868, 8.166, 17.788], [-10.034, 8.347, 23.942], [-11.937, 6.804, 21.311], [-10.027, 9.529, 20.366], [-8.145, 4.079, 22.327], [-6.265, 6.807, 19.325], [-8.171, 5.447, 17.809], [-6.257, 5.257, 23.94], [-8.171, 8.167, 17.809], [-6.257, 8.346, 23.937], [-8.135, 6.804, 21.328], [-6.27, 9.529, 20.34], [-4.385, 4.079, 22.303], [-2.513, 6.807, 19.293], [-4.414, 5.45, 17.736], [-2.512, 5.259, 23.932], [-4.414, 8.164, 17.736], [-2.512, 8.345, 23.93], [-4.377, 6.804, 21.297], [-2.509, 9.529, 20.316], [-8.46, 2.724, 15.214], [-5.638, 2.729, 15.189], [-2.819, 2.73, 15.165], [0.003, 2.725, 15.21], [-8.46, -0.001, 15.214], [-5.638, -0.005, 15.189], [-2.819, -0.006, 15.165], [0.003, -0.002, 15.21], [-9.873, 4.086, 13.2], [-7.052, 4.086, 13.2], [-4.231, 4.086, 13.2], [-1.41, 4.086, 13.2], [-9.873, 1.362, 13.2], [-7.052, 1.362, 13.2], [-4.231, 1.362, 13.2], [-1.41, 1.362, 13.2], [0.0, 0.0, 11.136], [-8.462, 0.0, 11.136], [-5.642, 0.0, 11.136], [-2.821, 0.0, 11.136], [0.0, 2.724, 11.136], [-8.462, 2.724, 11.136], [-5.642, 2.724, 11.136], [-2.821, 2.724, 11.136], [-1.41, 1.362, 9.082], [-9.873, 1.362, 9.082], [-7.052, 1.362, 9.082], [-4.231, 1.362, 9.082], [-1.41, 4.086, 9.082], [-9.873, 4.086, 9.082], [-7.052, 4.086, 9.082], [-4.231, 4.086, 9.082], [-2.821, 2.724, 7.055], [0.0, 2.724, 7.055], [-8.462, 2.724, 7.055], [-5.642, 2.724, 7.055], [-2.821, 0.0, 7.055], [0.0, 0.0, 7.055], [-8.462, 0.0, 7.055], [-5.642, 0.0, 7.055]]}}, {"contact_thickness": "6 planes", "contact_strains": [0.0001, -0.0341], "area_A2": 61.47, "weight": 0.5, "values": {"electron_barrier_eV": 0.181, "hole_barrier_eV": 1.043, "work_function_of_slab_underside_eV": 4.319, "vacuum_level_change_on_adding_sheet_eV": 0.571, "rigid_work_of_separation_J_per_m2": 1.066, "spacing_between_outer_planes_A": 2.595}, "largest_force_eV_per_A": 0.027, "structure_from_learned_potential": {"cell_A": [[0.0, 5.448, 0.0], [-11.283, 0.0, 0.0], [0.0, 0.0, 33.041]], "symbols": ["Zr", "Zr", "Se", "Se", "Se", "Se", "Se", "Se", "Zr", "Zr", "Se", "Se", "Se", "Se", "Se", "Se", "Zr", "Zr", "Se", "Se", "Se", "Se", "Se", "Se", "Al", "Al", "Al", "Al", "Al", "Al", "Al", "Al", "Al", "Al", "Al", "Al", "Al", "Al", "Al", "Al", "Al", "Al", "Al", "Al", "Al", "Al", "Al", "Al", "Al", "Al", "Al", "Al", "Al", "Al", "Al", "Al", "Al", "Al", "Al", "Al", "Al", "Al", "Al", "Al", "Al", "Al", "Al", "Al", "Al", "Al", "Al", "Al"], "positions_A": [[-11.906, 4.083, 24.408], [-10.021, 6.818, 21.433], [-11.867, 5.458, 19.83], [-10.025, 5.255, 26.041], [-11.867, 8.179, 19.834], [-10.025, 8.341, 26.02], [-11.925, 6.812, 23.367], [-10.018, 9.54, 22.444], [-8.135, 4.083, 24.418], [-6.25, 6.818, 21.392], [-8.158, 5.455, 19.851], [-6.248, 5.256, 26.036], [-8.158, 8.178, 19.853], [-6.248, 8.341, 26.015], [-8.122, 6.812, 23.379], [-6.258, 9.541, 22.411], [-4.377, 4.084, 24.391], [-2.505, 6.819, 21.371], [-4.389, 5.459, 19.766], [-2.506, 5.256, 26.031], [-4.391, 8.175, 19.768], [-2.506, 8.341, 26.01], [-4.37, 6.813, 23.348], [-2.499, 9.542, 22.394], [-8.458, 2.728, 17.256], [-5.642, 2.733, 17.252], [-2.822, 2.729, 17.248], [-0.004, 2.728, 17.256], [-8.457, 0.008, 17.256], [-5.641, 0.007, 17.252], [-2.821, 0.002, 17.249], [-0.002, 0.008, 17.254], [-9.873, 4.086, 15.225], [-7.052, 4.086, 15.225], [-4.231, 4.086, 15.225], [-1.41, 4.086, 15.225], [-9.873, 1.362, 15.225], [-7.052, 1.362, 15.225], [-4.231, 1.362, 15.225], [-1.41, 1.362, 15.225], [0.0, 0.0, 13.175], [-8.462, 0.0, 13.175], [-5.642, 0.0, 13.175], [-2.821, 0.0, 13.175], [0.0, 2.724, 13.175], [-8.462, 2.724, 13.175], [-5.642, 2.724, 13.175], [-2.821, 2.724, 13.175], [-1.41, 1.362, 11.118], [-9.873, 1.362, 11.118], [-7.052, 1.362, 11.118], [-4.231, 1.362, 11.118], [-1.41, 4.086, 11.118], [-9.873, 4.086, 11.118], [-7.052, 4.086, 11.118], [-4.231, 4.086, 11.118], [-2.821, 2.724, 9.06], [0.0, 2.724, 9.06], [-8.462, 2.724, 9.06], [-5.642, 2.724, 9.06], [-2.821, 0.0, 9.06], [0.0, 0.0, 9.06], [-8.462, 0.0, 9.06], [-5.642, 0.0, 9.06], [-4.231, 4.086, 7.0], [-1.41, 4.086, 7.0], [-9.873, 4.086, 7.0], [-7.052, 4.086, 7.0], [-4.231, 1.362, 7.0], [-1.41, 1.362, 7.0], [-9.873, 1.362, 7.0], [-7.052, 1.362, 7.0]]}, "structure_after_dft": {"cell_A": [[0.0, 5.448, 0.0], [-11.283, 0.0, 0.0], [0.0, 0.0, 33.041]], "symbols": ["Zr", "Zr", "Se", "Se", "Se", "Se", "Se", "Se", "Zr", "Zr", "Se", "Se", "Se", "Se", "Se", "Se", "Zr", "Zr", "Se", "Se", "Se", "Se", "Se", "Se", "Al", "Al", "Al", "Al", "Al", "Al", "Al", "Al", "Al", "Al", "Al", "Al", "Al", "Al", "Al", "Al", "Al", "Al", "Al", "Al", "Al", "Al", "Al", "Al", "Al", "Al", "Al", "Al", "Al", "Al", "Al", "Al", "Al", "Al", "Al", "Al", "Al", "Al", "Al", "Al", "Al", "Al", "Al", "Al", "Al", "Al", "Al", "Al"], "positions_A": [[-11.91, 4.085, 24.375], [-10.024, 6.805, 21.418], [-11.868, 5.445, 19.854], [-10.028, 5.261, 26.006], [-11.868, 8.165, 19.854], [-10.027, 8.351, 25.998], [-11.929, 6.807, 23.373], [-10.022, 9.531, 22.427], [-8.139, 4.085, 24.386], [-6.26, 6.805, 21.384], [-8.165, 5.445, 19.874], [-6.253, 5.263, 26.002], [-8.164, 8.167, 19.874], [-6.252, 8.35, 25.995], [-8.129, 6.807, 23.388], [-6.262, 9.532, 22.402], [-4.38, 4.085, 24.366], [-2.506, 6.805, 21.357], [-4.404, 5.448, 19.797], [-2.506, 5.264, 25.996], [-4.404, 8.164, 19.797], [-2.505, 8.35, 25.989], [-4.372, 6.807, 23.358], [-2.505, 9.531, 22.382], [-8.466, 2.722, 17.268], [-5.644, 2.726, 17.238], [-2.815, 2.726, 17.215], [0.011, 2.723, 17.265], [-8.465, -0.002, 17.268], [-5.644, -0.006, 17.238], [-2.814, -0.006, 17.214], [0.012, -0.003, 17.265], [-9.873, 4.086, 15.217], [-7.052, 4.086, 15.217], [-4.231, 4.086, 15.217], [-1.41, 4.086, 15.217], [-9.873, 1.362, 15.217], [-7.052, 1.362, 15.217], [-4.231, 1.362, 15.217], [-1.41, 1.362, 15.217], [0.0, 0.0, 13.171], [-8.462, 0.0, 13.171], [-5.642, 0.0, 13.171], [-2.821, 0.0, 13.171], [0.0, 2.724, 13.171], [-8.462, 2.724, 13.171], [-5.642, 2.724, 13.171], [-2.821, 2.724, 13.171], [-1.41, 1.362, 11.116], [-9.873, 1.362, 11.116], [-7.052, 1.362, 11.116], [-4.231, 1.362, 11.116], [-1.41, 4.086, 11.116], [-9.873, 4.086, 11.116], [-7.052, 4.086, 11.116], [-4.231, 4.086, 11.116], [-2.821, 2.724, 9.08], [0.0, 2.724, 9.08], [-8.462, 2.724, 9.08], [-5.642, 2.724, 9.08], [-2.821, 0.0, 9.08], [0.0, 0.0, 9.08], [-8.462, 0.0, 9.08], [-5.642, 0.0, 9.08], [-4.231, 4.086, 7.027], [-1.41, 4.086, 7.027], [-9.873, 4.086, 7.027], [-7.052, 4.086, 7.027], [-4.231, 1.362, 7.027], [-1.41, 1.362, 7.027], [-9.873, 1.362, 7.027], [-7.052, 1.362, 7.027]]}}], "notes_on_the_results": {"notes": ["in the slab's own method the sheet's conduction edge lies at −0.09 eV from the Fermi level, so with 0.1 eV of smearing electrons enter that band and hold the Fermi level there; the electron barrier uses HSE06's edge with its spin–orbit shift, which lies at +0.26 eV from that one", "a bond in the sheet has changed by over 10%, so the barriers only say where the free sheet's edges would lie"]}, "run_times": ["starting structure from the learned potential PET-MAD, 2 runs (64 to 72 atoms): 46 to 54 s each on 16 vCPUs (AMD EPYC, Intel Xeon).", "r²SCAN+rVV10 relaxation in our DFT code, 2 runs (64 to 72 atoms): 155 to 179 s each on 16 vCPUs (AMD EPYC).", "r²SCAN+rVV10 single point in our DFT code (64 atoms): 102 s on 16 vCPUs (AMD EPYC).", "r²SCAN+rVV10 single points on the whole and its two parts in our DFT code, 2 runs (64 to 72 atoms): 169 to 183 s each on 16 vCPUs (AMD EPYC).", "r²SCAN+rVV10 single point in our DFT code (72 atoms): 63 s on 60 vCPUs (Intel Xeon)."]}